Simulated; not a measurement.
{"formula": "Ag3In(PO4)2", "space_group": "C2/m", "property": "large polarons", "method": {"name": "r²SCAN, by Fröhlich's model and Feynman's solution of it, from the band masses, the Born charges and the vibrations at Γ", "program": "dft", "known_error": "In our tests on six simple semiconductors and halides, the electrons' coupling lay within 20% of the value that follows from measurements in five (listed by Devreese, arXiv:cond-mat/0004497) and was half of it in CuCl (whose measured phonon we took from memory), and holes, edges of d or f bands and compounds of Pb, Bi or Po weren't tested."}, "notes": ["Spin–orbit coupling is left out. Where the edge is made of the p, d or f levels of In, it can change a mass severalfold, and the other values change with the mass.", "Masses are in electron masses, at the polar phonons' energy from each band edge, and α is the Fröhlich coupling. The model leaves out short-range forces, which can trap a carrier whatever its α.", "Here k is in the reciprocal vectors of the cell that is given.", "The remaining notes are on the crystal's structure and ground state.", "r²SCAN puts Cu's and Ag's filled d levels too high, so such a compound's gap is typically 0.8 to 1.5 eV too narrow, and can close."], "caution": "Some of these results are doubtful; see the notes after them.", "structure": {"cell": {"a": 8.731, "b": 5.52, "c": 7.36, "beta": 94.56}, "sites": [["Ag", "2a", 0, 0, 0], ["Ag", "4i", 0.338, 0, 0.83], ["In", "2c", 0, 0, 0.5], ["P", "4i", 0.3385, 0, 0.2926], ["O", "4i", 0.2383, 0, 0.4528], ["O", "4i", 0.2415, 0, 0.1089], ["O", "8j", 0.0545, 0.274, 0.7032]], "relaxed_in": "r²SCAN", "starting_structure": "a calculated one from the Materials Project"}, "values": {"electron_frohlich_coupling": null, "electron_polaron_binding_meV": null, "electron_polaron_mass_m_e": null, "hole_frohlich_coupling": null, "hole_polaron_binding_meV": null, "hole_polaron_mass_m_e": null, "mean_longitudinal_polar_phonon_meV": null}, "ground_state": {"method": "r²SCAN", "program": "dft", "energy_above_hull_meV_per_atom": 5, "magnetic_order": "none"}, "notes_on_the_results": {"notes": ["A vibration at Γ is imaginary, at 57i cm⁻¹, so the crystal would distort. That vibration's kinetic energy is 98% O.", "ε∞ is 3.62. What follows is for the undistorted crystal, and leaves out any vibration that stays imaginary with the long wave's own field. By the others, 1/ε∞ − 1/ε₀, as a mean over directions, is 0.193. The longitudinal polar modes that screen most lie between 9 and 137 meV. One mean stands for them only roughly. Of all this, only ε∞ counts as a value.", "Electrons, at Γ: the conductivity mass is 0.44, and α uses ⟨√m⟩² = 0.44. Summed over the polar modes, α is 2.79, and with a mean phonon of 36 meV the length √(ħ/2mω) is 15.5 Å. The polaron is bound by 104 meV, and its mass is 0.77. None of these numbers for the electrons counts as a value, since the crystal would distort.", "Holes, at a point near k = (0, 0.59, 0.5): the conductivity mass is 3.0, and α uses ⟨√m⟩² = 3.3. Summed over the polar modes, α is 7.53, and with a mean phonon of 36 meV the length √(ħ/2mω) is 5.7 Å. The polaron is bound by 324 meV, and its mass is 130. With the band's anisotropy, the coupling is taken to add to the polaron's mass as α = 8.50 would in a round band. By direction and band, the masses run from about 1.7 to 5.8 or more, so one mass stands for them only roughly. The polaron's binding and mass are unsure, since so strongly coupled a carrier may well trap itself and hop, which a large polaron's model doesn't describe. None of these numbers for the holes counts as a value, since the crystal would distort."]}, "run_times": {"this_property": ["r²SCAN DFPT Γ-point phonons, permittivity and Born charges with their ground state (14 atoms, 84 k-points, further k-points of its own for the field's response): 1.8 min on 4 vCPUs (AMD EPYC).", "r²SCAN single point with band energies, 2 runs (14 atoms, 48 k-points): 9 s (bands at 105 k-points) and 11 s (bands at 196 k-points) on 16 vCPUs (AMD EPYC).", "Together these used 12 vCPU-minutes."]}}